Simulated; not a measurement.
{"formula": "HfIr6Al5", "space_group": "Immm", "property": "plasma frequency and Fermi velocity", "method": {"name": "r²SCAN", "program": "The DFT code and BoltzTraP2 26.3.1", "known_error": "In our tests on 28 metals, its plasma frequencies missed the measured ones by 13% in the median and were mostly too high, most of all in the magnets Fe and FeSn, at 1.7 and 2.6 times the measured."}, "notes": ["BoltzTraP2 interpolated the bands from 1455 irreducible k-points. The sums over the Fermi surface are at 300 K, without spin–orbit coupling. The plasma frequency is Drude's, unscreened. All electrons are taken to have one mean free path λ, which isn't calculated. Correlations that make electrons heavier are left out."], "values": {"plasma_frequency_eV": 4.23, "rms_fermi_velocity_1e5_m_per_s": 6.4, "resistivity_times_mean_free_path_1e-16_ohm_m2": 18.0, "lowest_plasma_frequency_eV": 2.64, "highest_plasma_frequency_eV": 6.14, "resistivity_times_mean_free_path_along_best_axis_1e-16_ohm_m2": 8.39, "resistivity_times_mean_free_path_along_worst_axis_1e-16_ohm_m2": 48.5}, "structure": {"cell": {"a": 4.191, "b": 6.456, "c": 12.579}, "sites": [["Hf", "2a", 0, 0, 0], ["Ir", "4h", 0, 0.2349, 0.5], ["Ir", "8l", 0, 0.2571, 0.1694], ["Al", "2d", 0.5, 0, 0.5], ["Al", "4i", 0, 0, 0.331], ["Al", "4j", 0.5, 0, 0.1668]], "relaxed_in": "r²SCAN", "starting_structure": "a calculated one from the Alexandria database"}, "ground_state": {"method": "r²SCAN", "program": "dft", "energy_above_hull_meV_per_atom": 40, "magnetic_order": "none"}, "notes_on_the_results": {"notes": ["The plasma frequency is 6.14 eV along b, 3.01 along a and 2.64 along c, with a root mean square of 4.23. On their own k-mesh, these sums have 0.24 states per eV and atom at the Fermi level.", "The resistivity times λ is 8.39 × 10⁻¹⁶ Ω m² along b, 37.4 along a and 48.5 along c, with a harmonic mean of 18.0."]}, "run_times": {"this_property": ["r²SCAN single point with band energies, 8 runs (12 atoms, 240 k-points): from 9 s (bands at 320 k-points) to 45 s (bands at 727 k-points) on 16 vCPUs, summing to 2.9 min.", "BoltzTraP2, band interpolation and Boltzmann transport, 4 runs (12 atoms, 6 bands): from 7 s (77 irreducible k-points) to 15 s (1,455 irreducible k-points) on 4 vCPUs (Intel Xeon), summing to 41 s.", "Together these used 48 vCPU-minutes."]}}